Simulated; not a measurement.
{"formula": "Y3Zn3Al2", "space_group": "Cmcm", "property": "electric field gradients and quadrupole couplings", "method": {"name": "r²SCAN", "program": "dft", "known_error": "In our tests on 74 crystals, none a known magnet or with a U, 83 quadrupole couplings lay typically 10% from the measured ones, but small ones can be far off, and in four salts with nearly degenerate d orbitals Fe's Mössbauer splittings were mostly 1.6 to 3 times too large."}, "notes": ["The gradients are for atoms at rest. Vzz is the tensor's principal value of largest size. A coupling is the size of eQVzz/h, for the isotope's tabulated quadrupole moment Q (Stone, IAEA, INDC(NDS)-0833, 2021). A site's number counts its element's sites in the structure's order.", "The gradients are those of the magnetic state, whose order, uneven filling of the orbitals or slight distortion can give a site a gradient or an asymmetry that the structure's symmetry forbids. Where it makes a site's atoms differ, the largest is given. An NQR line leaves out the hyperfine field of that order, which would split it."], "caution": "Some of these results are doubtful; see the notes after them.", "values": {"sites": {"Y1": {"Vzz_1e21_V_per_m2": null}, "Y2": {"Vzz_1e21_V_per_m2": 3.93, "asymmetry": 0.7}, "Zn1": {"Vzz_1e21_V_per_m2": 1.32, "asymmetry": 0.46, "isotope": "67Zn", "quadrupole_coupling_size_MHz": 3.88, "highest_NQR_line_MHz": 1.12}, "Zn2": {"Vzz_1e21_V_per_m2": 2.16, "asymmetry": 0.28, "isotope": "67Zn", "quadrupole_coupling_size_MHz": 6.38, "highest_NQR_line_MHz": 1.88}, "Al": {"Vzz_1e21_V_per_m2": 1.31, "asymmetry": 0.68, "Vzz_axis": "at 80° to its shortest bond (to Zn)", "isotope": "27Al", "quadrupole_coupling_size_MHz": 4.65, "highest_NQR_line_MHz": 1.3}}}, "structure": {"cell": {"a": 4.353, "b": 10.776, "c": 14.467}, "sites": [["Y", "4c", 0, 0.13, 0.25], ["Y", "8f", 0, 0.4154, 0.1119], ["Zn", "4c", 0, 0.8371, 0.25], ["Zn", "8f", 0, 0.1099, 0.0367], ["Al", "8f", 0, 0.2917, 0.5943]], "relaxed_in": "r²SCAN", "starting_structure": "a calculated one from the Alexandria database"}, "ground_state": {"method": "r²SCAN", "program": "dft", "energy_above_hull_meV_per_atom": 11, "magnetic_order": "ferromagnetic", "kind_of_order_is_decided_in_this_method": false}, "notes_on_the_results": {"notes": ["In 10²¹ V/m², Vzz comes out as +2.37 (asymmetry 0.72) at Y1. That isn't given as a value, since it changes much with the k-points.", "At Al, a coarser mesh of k-points changes the gradient by 5%.", "By Löwdin's projections, Al's p orbital along the axis of Vzz holds 0.96 electrons, and the two across it 1.04 each on average. These counts move charge from anions to cations, so they compare only between sites with like neighbours, and to about 0.03 electron. In our tests an imbalance of under 0.2 electron followed the gradient poorly.", "At Y2, Zn1 and Zn2, a coarser mesh of k-points may change the gradient by up to a quarter, or by 0.04 × 10²¹ V/m² where it is small.", "The remaining notes are on the crystal's structure and ground state.", "The magnetic order is undecided, since a rougher run with opposed spins, which are slight within the atomic spheres, ended near or below parallel spins and wasn't followed up. DFT often gives a metal weak moments that the real one lacks, so this one's may not be real."]}, "run_times": {"this_property": ["r²SCAN single point with electric field gradients, 2 runs (16 atoms, spin-polarised): 60 s (288 k-points) and 3.4 min (648 k-points) on 16 vCPUs (AMD EPYC).", "r²SCAN single point, 2 runs (16 atoms, 288 k-points, spin-polarised): 58 to 85 s each on 16 vCPUs (AMD EPYC).", "Together these used 1.8 vCPU-hours."]}}